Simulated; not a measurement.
{"subject": "Segregation of Zn to the coincidence interface of Ru(0001) with TiN(001)", "series": ["Guests at the coincidence interface of Ru(0001) with TiN(001), in which the guest changes", "Zn at the interfaces of Ru (hcp), in which the other material or the faces that meet changes"], "method": "Plane-wave PAW r²SCAN, at a cutoff of 510 eV, with no spin–orbit coupling, zero-point energy or entropy. The periodic cell has 184 sites and one guest for every 1.01 nm² of the interface, 9.8 Å from its images. Its size is fixed, and its second interface, whose atoms are held, is 12.9 Å away across the Ru. The learned potential PET-MAD proposed forms at the interface from 47 starts. r²SCAN relaxed 8 of those forms, mostly the likeliest to be lowest. The perfect crystal, in a cell of 96 sites, was searched likewise. The starts had the guest both on sites and in holes, and an atom that it replaces goes to the perfect crystal. A guest beside a vacancy wasn't tried, and a large one may lie lower there. Nor was it tried on the sites of the TiN or inside that, where it may lie lower. Relaxations ran to 0.015 eV/Å, looser than the program's default, on 4 k-points with a Gaussian smearing of 0.25 eV. Each energy is a single point on 26 k-points, at a smearing of 0.15 eV, with a search for lower electronic states, extrapolated to no smearing. In those the program solves a few k-points and interpolates to the rest, which isn't its default, and the search's trials take a coarser mesh. The other cells' meshes are about as dense. The other methods are such single points on r²SCAN's lowest structures, scaled to their own volume of Ru: PBEsol (480 eV, lengths × 0.9954) and RPBE (480 eV, lengths × 1.0116). Neighbours are an element's atoms up to 1.25 times as far as its nearest. A segregation energy is a form's energy less that of the guest's lowest form in the perfect crystal, so a negative one means that the interface binds it. Whether the guest would dissolve or precipitate isn't tested.", "known_errors": "In our tests on 6 cases at interfaces, twice the area moved the lowest segregation energy by 0.04 eV on average (8% of the mean size, and at most 0.11 eV), and the change in the work of separation by 0.07 eV on average (8% of the mean size, and at most 0.18 eV). Harder searches on other potentials found a form over 0.05 eV lower, in the bulk or at the interface, in none of 20 random cases, and on the faces in 4 of 20. None of those tests had a compound wire or SiO2. ", "lab_check": "Too few measurements could be compared to pass or fail our segregation energies at interfaces. Against the only one, a loosely measured enthalpy at Al's interface with Al₂O₃, r²SCAN bound the guest too weakly, by 57% of the measured size.", "clean_interface": {"method": "r²SCAN", "surface_cells_of_wire_and_partner": [16, 11], "angle_between_their_shortest_lattice_vectors_deg": 4.3, "wire_strain_percent": 0, "partner_principal_strains_percent": [3.1, -0.2], "wire_thickness_A": 12.9, "partner_thickness_A": 8.6, "wire_atoms_in_a_full_layer": 16, "wire_atoms_added_at_the_interface": 0, "wires_outer_layers": [{"atoms": 16, "spacing_from_the_partners_first_layer_A": 2.24}], "pairs_across_the_interface": {"Ru-N": {"shortest_A": 2.16, "within_2.6_A": {"pairs_per_nm2": 9.9, "mean_A": 2.26}}, "Ru-Ti": {"shortest_A": 2.44, "within_3.67_A": {"pairs_per_nm2": 48.4, "mean_A": 3.01}}}, "work_of_separation_J_m2": 2.11, "work_of_parting_one_layer_within_the_wire_J_m2": 4.99, "found_by": "learned potentials' searches over translations and the number of the wire's atoms, with the lowest forms relaxed in r²SCAN. The orientation and termination were chosen, and the interface was kept sharp."}, "in_the_perfect_crystal": [{"form": "in place of Ru", "r²SCAN": {"site_without_the_guest": {"neighbours": "12 Ru at a mean 2.67 Å", "Voronoi_volume_A3": 13.5}, "guest_to_neighbours_A": {"Ru": [2.66, 2.67, 2.67, 2.67, 2.67, 2.67, 2.72, 2.72, 2.72, 2.72, 2.72, 2.72]}, "guest_Voronoi_volume_A3": 13.8, "largest_move_of_the_host_A": 0.03, "guest_Bader_charge_e": 0.32}}], "at_the_interface": [{"form": "in place of Ru, 1.4 Å from the plane", "such_places_per_nm2": 0.99, "r²SCAN": {"site_without_the_guest": {"neighbours": "1 Ti at a mean 2.44 Å, 9 Ru at a mean 2.61 Å and 4 N at a mean 3.31 Å", "Voronoi_volume_A3": 13.2}, "guest_to_neighbours_A": {"Ru": [2.49, 2.53, 2.54, 2.6, 2.63, 2.65, 2.7, 2.72, 2.74], "Ti": [2.57], "N": [3.24, 3.28, 3.34, 3.41]}, "guest_Voronoi_volume_A3": 13.6, "largest_move_of_the_host_A": 0.14, "guest_Bader_charge_e": 0.05}}, {"form": "in place of Ru, 1.4 Å from the plane", "such_places_per_nm2": 0.99, "r²SCAN": {"site_without_the_guest": {"neighbours": "1 Ti at a mean 2.45 Å, 9 Ru at a mean 2.61 Å and 4 N at a mean 3.31 Å", "Voronoi_volume_A3": 13.2}, "guest_to_neighbours_A": {"Ru": [2.52, 2.52, 2.53, 2.62, 2.66, 2.67, 2.68, 2.72, 2.72], "Ti": [2.57], "N": [3.21, 3.3, 3.33, 3.44]}, "guest_Voronoi_volume_A3": 13.7, "largest_move_of_the_host_A": 0.14, "guest_Bader_charge_e": 0.06}}, {"form": "in place of Ru, 1.3 Å from the plane", "such_places_per_nm2": 0.99, "r²SCAN": {"site_without_the_guest": {"neighbours": "9 Ru at a mean 2.63 Å, 1 Ti at a mean 2.51 Å and 3 N at a mean 3.18 Å", "Voronoi_volume_A3": 13.4}, "guest_to_neighbours_A": {"Ru": [2.49, 2.55, 2.56, 2.58, 2.63, 2.69, 2.7, 2.71, 2.78], "Ti": [2.61], "N": [3.01, 3.23, 3.41, 3.62]}, "guest_Voronoi_volume_A3": 13.7, "largest_move_of_the_host_A": 0.15, "guest_Bader_charge_e": 0.1}}, {"form": "in place of Ru, 1.1 Å from the plane", "such_places_per_nm2": 0.99, "r²SCAN": {"site_without_the_guest": {"neighbours": "9 Ru at a mean 2.69 Å, 2 N at a mean 2.80 Å and 2 Ti at a mean 2.73 Å", "Voronoi_volume_A3": 13.6}, "guest_to_neighbours_A": {"Ru": [2.55, 2.57, 2.57, 2.6, 2.61, 2.79, 2.8, 2.9, 2.91], "N": [2.78, 2.99], "Ti": [2.79, 2.82]}, "guest_Voronoi_volume_A3": 14.0, "largest_move_of_the_host_A": 0.09, "guest_Bader_charge_e": 0.21}}, {"form": "in place of Ru, 1.1 Å from the plane", "such_places_per_nm2": 0.99, "r²SCAN": {"site_without_the_guest": {"neighbours": "9 Ru at a mean 2.69 Å, 2 N at a mean 2.80 Å and 2 Ti at a mean 2.72 Å", "Voronoi_volume_A3": 13.6}, "guest_to_neighbours_A": {"Ru": [2.56, 2.58, 2.58, 2.6, 2.63, 2.8, 2.8, 2.86, 2.92], "Ti": [2.77, 2.83], "N": [2.79, 2.98]}, "guest_Voronoi_volume_A3": 14.1, "largest_move_of_the_host_A": 0.08, "guest_Bader_charge_e": 0.21}}, {"form": "in place of Ru, 1.3 Å from the plane", "such_places_per_nm2": 0.99, "r²SCAN": {"site_without_the_guest": {"neighbours": "1 Ti at a mean 2.52 Å, 9 Ru at a mean 2.63 Å and 3 N at a mean 3.14 Å", "Voronoi_volume_A3": 13.4}, "guest_to_neighbours_A": {"Ru": [2.53, 2.54, 2.57, 2.61, 2.62, 2.7, 2.71, 2.74, 2.74], "Ti": [2.62], "N": [2.94, 3.24, 3.41, 3.67]}, "guest_Voronoi_volume_A3": 13.7, "largest_move_of_the_host_A": 0.11, "guest_Bader_charge_e": 0.13}}, {"form": "in place of Ru, 3.4 Å from the plane (the tightest site)", "such_places_per_nm2": 0.99, "r²SCAN": {"site_without_the_guest": {"neighbours": "12 Ru at a mean 2.65 Å", "Voronoi_volume_A3": 13.1}, "guest_to_neighbours_A": {"Ru": [2.51, 2.52, 2.53, 2.58, 2.6, 2.65, 2.66, 2.71, 2.73, 2.82, 2.83, 2.84]}, "guest_Voronoi_volume_A3": 13.3, "largest_move_of_the_host_A": 0.1, "guest_Bader_charge_e": 0.34}}, {"form": "in place of Ru, 3.2 Å from the plane (the roomiest site)", "such_places_per_nm2": 0.99, "r²SCAN": {"site_without_the_guest": {"neighbours": "12 Ru at a mean 2.69 Å", "Voronoi_volume_A3": 13.9}, "guest_to_neighbours_A": {"Ru": [2.65, 2.67, 2.69, 2.73, 2.74, 2.74, 2.74, 2.75, 2.76, 2.76, 2.78, 2.79]}, "guest_Voronoi_volume_A3": 14.4, "largest_move_of_the_host_A": 0.11, "guest_Bader_charge_e": 0.34}}], "cohesion": {"method": "The cell is parted between its two materials by 13 Å of vacuum, with a dipole correction, and relaxed. The change in the work of separation is the guest's energy on the faces less that in its lowest form at the interface (Rice and Wang's measure), so a positive one strengthens it and a negative one embrittles it. This is ideal brittle parting, with no plasticity, and it matters only as far as the guest gathers there. r²SCAN relaxed 6 of the potential's forms on the faces. The two materials stay joined at the cell's second interface.", "lab_check": "This sort missed its lab check, of the sign of a guest's effect on adhesion. With the guest in the lowest form that counted on either face, r²SCAN (in some cases r²SCAN+rVV10) had the right sign in 12 of 13 cases where it lowers a measured adhesion, and in 6 of 11 where it raises one (3 of 11 before we found values on oxides' faces unsound, and stopped counting them). With the guest kept on the wire's face those were 9 of 13 and 9 of 11. Most of the measurements are loose, and a bare face can be far more reactive than a real one.", "with_the_guest_on_the_face_of_the_wire": {"form": "in place of Ru, 0.2 Å beyond the outermost plane of the face of Ru", "r²SCAN": {"site_without_the_guest": {"neighbours": "9 Ru at a mean 2.66 Å"}, "guest_to_neighbours_A": {"Ru": [2.74, 2.74, 2.74, 2.74, 2.75, 2.75, 2.77, 2.78, 2.78]}, "largest_move_of_the_host_A": 0.05, "guest_Bader_charge_e": 0.23, "change_in_work_function_eV": -0.03, "segregation_energy_eV": -1.36}, "change_in_work_of_separation_eV_per_guest": {"r²SCAN": -0.24, "PBEsol": -0.17, "RPBE": -0.27}, "at_this_coverage": {"r²SCAN": {"J_m2": -0.04, "percent_of_the_clean_work": -1.8}}, "agreement": "The methods agree on the sign. In r²SCAN, PBEsol and RPBE it lowers the work of separation of the interface. They span 0.10 eV, or 37% of the largest."}, "with_the_guest_on_the_face_of_the_other_material": {"form": "added, 2.4 Å beyond the outermost plane of the face of TiN", "r²SCAN": {"guest_to_neighbours_A": {"N": [2.48], "Ti": [3.05, 3.07, 3.66, 3.68]}, "largest_move_of_the_host_A": 0.04, "guest_Bader_charge_e": -0.07, "change_in_work_function_eV": 0.56}, "change_in_work_of_separation_eV_per_guest": {"r²SCAN": 1.79, "PBEsol": 1.88, "RPBE": 1.34}, "at_this_coverage": {"r²SCAN": {"J_m2": 0.28, "percent_of_the_clean_work": 13.4}}}}, "structure": {"about": "The lowest form at the interface, relaxed in r²SCAN, in Å, from the guest outwards. The interface is normal to z.", "cell": [[-2.704, 9.368, 0.0], [-10.817, 0.0, 0.0], [-0.429, -0.502, 21.452]], "atoms": "Zn 0.00 0.00 0.00; Ru -1.36 -0.79 -1.93; Ru 0.03 1.57 -1.99; Ru 1.40 -0.77 -1.97; Ti -0.14 0.11 2.56; Ru 2.56 -0.06 0.42; Ru -1.23 -2.29 0.40; Ru 1.23 2.32 0.31; Ru -2.66 0.10 0.44; Ru -1.31 2.39 0.08; Ru 1.39 -2.36 0.02; N 2.01 -0.31 2.52; N -0.53 -2.05 2.50; N 0.29 2.23 2.47; N -2.23 0.47 2.54; Ru 2.70 1.55 -1.75; Ru -2.70 1.57 -1.83; Ru -0.01 -3.12 -1.91; Ti 1.68 -2.50 2.46; Ti 2.38 1.77 2.54; Ti -2.62 -1.63 2.57; Ru 0.02 -0.01 -4.02; Ti -1.91 2.71 2.49; Ru -2.67 -3.09 -1.77; Ru -4.02 -0.75 -1.80; Ru 4.07 -0.78 -1.80; Ru 1.39 3.90 -1.82; Ru -1.33 3.90 -1.96; Ru -3.97 -2.25 0.28; N -0.12 0.09 4.58; Ru 2.76 -3.12 -1.93; Ru 4.09 2.19 0.41; Ru 0.12 -4.66 0.23; Ru -4.01 2.46 0.45; Ru 4.06 -2.42 0.44; Ru -2.70 0.01 -3.96; Ru -1.34 -2.35 -3.97; Ru -1.33 2.34 -4.03; Ru 2.75 0.02 -3.99; Ru 1.40 2.35 -4.01; Ru 1.38 -2.35 -4.03; Ti 4.10 -0.72 2.54; Ti -0.90 -4.13 2.53; Ti 0.67 4.28 2.50; Ti 1.98 -0.36 4.61; Ti -0.49 -2.03 4.60; Ti -4.30 0.89 2.58; Ti 0.25 2.22 4.60; Ti -2.22 0.52 4.63; Ru -2.65 -4.51 0.42; N 4.42 1.43 2.55; Ru 2.72 4.53 0.44; Ru -5.31 0.00 0.27; N 3.73 -2.83 2.53; Ru 2.66 -4.64 0.11; N 1.20 -4.60 2.49; N 1.60 -2.46 4.58; N -2.94 -3.80 2.55; N -4.66 -1.19 2.59; N 2.72 4.01 2.56; N 2.34 1.80 4.63; N -2.58 -1.62 4.66; N -3.94 3.00 2.56; N -1.84 2.65 4.60; Ru -5.39 1.57 -1.75; Ru 4.08 3.88 -1.72; Ru -4.05 3.94 -1.77; Ru -4.05 2.35 -3.92; Ru 4.07 2.34 -3.92; Ru -4.05 -2.35 -3.94; Ru 4.10 -2.33 -3.95; Ru 0.04 4.68 -4.02; N 4.06 -0.75 4.64; N -0.86 -4.16 4.63; Ru -1.32 -0.78 -6.12; Ru 1.39 -0.78 -6.14; Ru 0.04 1.56 -6.16; N 0.61 4.36 4.60; N -4.30 0.94 4.66; Ru 5.44 -3.15 -1.77; Ti 4.43 1.41 4.67; Ti 3.70 -2.88 4.62; Ti 1.23 -4.58 4.61; Ti 2.71 3.96 4.65; Ti -2.95 -3.77 4.67; Ti -0.12 0.13 6.68; Ru 2.74 4.68 -3.93; Ru 5.42 0.01 -3.94; Ru -2.69 4.68 -3.98; Ti -4.67 -1.18 4.68; Ti -3.94 3.05 4.65; Ru -2.68 1.56 -6.09; Ru 0.03 -3.14 -6.12; Ru 2.72 1.56 -6.13; N 1.97 -0.33 6.72; N -0.49 -2.02 6.72; N 0.24 2.23 6.72; Ti 5.78 -3.26 2.55; N -2.21 0.53 6.74; Ti 1.60 -2.46 6.69; Ru -2.68 -3.12 -6.05; Ru -4.04 -0.78 -6.06; Ti 2.34 1.77 6.73; Ru 4.06 -0.80 -6.13; Ru -1.32 3.89 -6.15; Ru 1.38 3.89 -6.15; Ru 2.74 -3.13 -6.14; Ti -6.03 3.50 2.56; Ti -2.59 -1.63 6.78; Ti -1.84 2.69 6.72; Ti 4.05 -0.76 6.75; Ti -0.86 -4.15 6.74; Ti 0.62 4.32 6.71; Ti -4.30 0.93 6.76; N 5.78 -3.31 4.65; Ru -5.41 4.68 -3.93; N 3.68 -2.89 6.73; N 4.43 1.37 6.77; N 1.23 -4.58 6.72; Ru -4.03 3.91 -6.06; N 2.70 3.93 6.75; Ru -5.41 1.56 -6.06; Ru 4.06 3.89 -6.08; Ru 0.03 -0.04 -8.29; N -2.95 -3.73 6.79; N -4.67 -1.18 6.80; N -6.02 3.50 4.65; N -3.94 3.08 6.77; Ru -2.66 0.01 -8.17; Ru -1.30 -2.34 -8.19; Ru 1.37 -2.37 -8.28; Ru -1.31 2.31 -8.32; Ru 5.40 -3.15 -6.10; Ru 2.73 0.02 -8.31; Ru 1.37 2.36 -8.36; N -0.13 0.17 8.82; Ti -0.44 -1.99 8.80; Ti 1.96 -0.38 8.82; Ti 0.25 2.23 8.81; Ti -2.17 0.51 8.83; N 1.59 -2.45 8.78; N 2.32 1.73 8.81; N -2.52 -1.57 8.87; Ru -4.03 2.35 -8.13; Ru -4.07 -2.36 -8.12; N -1.83 2.73 8.81; Ru 4.06 2.33 -8.25; Ti 5.78 -3.29 6.78; Ru 4.08 -2.34 -8.28; Ru 0.02 4.67 -8.33; Ti -6.02 3.52 6.76; N 4.02 -0.81 8.84; N -0.83 -4.10 8.83; Ru 5.40 -0.01 -8.16; N 0.62 4.30 8.82; Ru -2.65 4.67 -8.25; Ru 2.74 4.67 -8.29; N -4.27 0.96 8.89; Ti 1.23 -4.53 8.79; Ti 3.64 -2.92 8.83; Ti 4.36 1.44 8.87; Ti 2.65 3.96 8.83; Ti -2.88 -3.78 8.93; Ti -3.87 3.02 8.88; Ti -4.75 -1.13 8.93; Ru 1.33 -0.86 -10.35; Ru 0.00 1.41 -10.49; Ru -1.43 -0.85 -10.49; Ru -2.77 1.51 -10.32; Ru -5.40 4.68 -8.11; Ru -4.02 -0.80 -10.11; Ru -2.70 -3.13 -10.10; Ru -0.02 -3.20 -10.53; Ru 2.73 1.69 -10.53; N 5.72 -3.34 8.87; Ru 2.66 -3.12 -10.35; Ru -1.35 3.79 -10.52; Ru 4.12 -0.71 -10.51; Ru 1.34 4.04 -10.48; N -6.07 3.49 8.89; Ru -5.33 1.55 -10.20; Ru -4.06 3.88 -10.16; Ru 4.23 3.91 -10.38; Ru 5.55 -3.08 -10.47"}, "run_times": ["relaxations with the learned potential PET-MAD, which propose the guest's sites, 3 runs (96 to 184 atoms): 134 to 377 s each on 16 vCPUs (AMD EPYC).", "r²SCAN relaxation, 3 runs (96 to 97 atoms): 80 to 310 s each on 8 vCPUs (AMD EPYC, Intel Xeon).", "r²SCAN single point, with a search for lower electronic states, in the DFT code, 2 runs (96 atoms): 664 to 985 s each on 8 vCPUs (AMD EPYC).", "PBEsol stresses of the perfect crystal, for its lattice, in the DFT code (2 atoms): 13 s on 16 vCPUs (AMD EPYC).", "PBEsol single point, with a search for lower electronic states, in the DFT code, 2 runs (96 atoms): 401 to 578 s each on 8 vCPUs (AMD EPYC).", "RPBE stresses of the perfect crystal, for its lattice, in the DFT code (2 atoms): 13 s on 16 vCPUs (AMD EPYC).", "RPBE single point, with a search for lower electronic states, in the DFT code, 2 runs (96 atoms): 588 to 801 s each on 8 vCPUs (AMD EPYC, Intel Xeon).", "r²SCAN relaxation, 17 runs (184 to 185 atoms): 264 to 3,877 s each on 16 vCPUs (AMD EPYC, Intel Xeon, Intel Xeon 6975P-C).", "r²SCAN single point, with a search for lower electronic states, in the DFT code, 9 runs (184 atoms): 1,287 to 4,991 s each on 16 vCPUs (AMD EPYC, Intel Xeon).", "PBEsol single point, with a search for lower electronic states, in the DFT code (184 atoms): 1,019 s on 16 vCPUs (AMD EPYC).", "PBEsol single point, with a search for lower electronic states, in the DFT code, 2 runs (184 atoms): 29 to 40 s each on one H200.", "RPBE single point, with a search for lower electronic states, in the DFT code (184 atoms): 1,136 s on 16 vCPUs (Intel Xeon).", "RPBE single point, with a search for lower electronic states, in the DFT code, 2 runs (184 atoms): 37 to 39 s each on one H200.", "r²SCAN relaxation (184 atoms): 20 s on one H200.", "r²SCAN single point, with a search for lower electronic states, in the DFT code (184 atoms): 73 s on one H200.", "r²SCAN single point, with a search for lower electronic states, in the DFT code, 2 runs (184 to 185 atoms): 90 to 113 s each on one H100.", "PBEsol single point, with a search for lower electronic states, in the DFT code, 2 runs (184 to 185 atoms): 45 to 49 s each on one H100.", "RPBE single point, with a search for lower electronic states, in the DFT code, 2 runs (184 to 185 atoms): 49 to 53 s each on one H100."]}